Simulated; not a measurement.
{"formula": "BaInAlF6", "space_group": "P3m1", "property": "spontaneous polarisation and its reversal", "method": {"name": "r²SCAN, by the Berry phase along a path from a relaxed non-polar structure, at 0 K", "program": "The DFT code, with our own scripts for that structure, the path, the branch and the barrier", "known_error": "No measurement tests this route's polarisation, but those of 22 ferroelectric phases were typically 28% from the measured ones in our tests."}, "notes": ["The polarisation by this route is the change from the reference, a non-polar structure halfway to the reversed crystal, on the one branch that the Berry phase follows over 7 points of a path from there to the crystal, which are interpolated and not relaxed. It is the charge that this route carries, and one that moves other atoms, or turns whole molecules, can give another size or the opposite sign.", "The reference was relaxed with its symmetry held, and is given with its own axes, origin and order of sites.", "The shifts of the crystal's sites run from the reference to the crystal, and are measured from the mean of the F atoms.", "The reference is the top of the path. Another route could be easier.", "The ideal field comes from the path's steepest slope of the energy against the polarisation, with the whole crystal turning over at once. Real crystals switch at far lower fields, by moving the walls between domains, if they don't break down first.", "Of four far references that were found, DFT was given only the one that a learned potential, PET-OMat, chose after relaxing each itself. No value here is the potential's.", "References were sought only in the crystal's primitive cell. An antipolar order that needs a larger cell wasn't tried, and could lie far lower, even below the crystal.", "The remaining notes are on the crystal's structure and ground state.", "The gap of a halide in r²SCAN is typically 25 to 35% too narrow, by our tests."], "caution": "Some of these results are doubtful; see the notes after them.", "values": {"spontaneous_polarisation_μC_per_cm2": null, "switching_barrier_upper_bound_meV_per_atom": 345, "polar_well_depth_upper_bound_meV_per_atom": 94.1, "ideal_switching_field_upper_bound_MV_per_cm": 103, "polarisation_by_this_route_μC_per_cm2": 61.1, "its_components_along_the_axes_μC_per_cm2": {"c": 61.1}, "quanta_between_branches_μC_per_cm2": {"c": 58.2}, "shifts_along_the_polarisation_Å": {"Ba": 0.38, "In": 0.17, "Al": 1.15, "F1": -0.18, "F2": 0.18}, "reference_band_gap_eV": 3.57, "reference_energy_above_the_crystal_meV_per_atom": 345, "reference_structure": {"space_group": "P-6m2", "cell": {"a": 5.944, "c": 4.12}, "sites": [["Ba", "1a", 0, 0, 0], ["In", "1d", "1/3", "2/3", 0.5], ["Al", "1f", "2/3", "1/3", 0.5], ["F", "3j", 0.516, 0.484, 0], ["F", "3k", 0.8325, 0.1675, 0.5]]}}, "structure": {"cell": {"a": 5.639, "c": 4.739}, "sites": [["Ba", "1a", 0, 0, 0], ["In", "1b", "1/3", "2/3", 0.4555], ["Al", "1c", "2/3", "1/3", 0.6624], ["F", "3d", 0.514, 0.486, 0.8815], ["F", "3d", 0.8236, 0.1764, 0.4579]], "relaxed_in": "r²SCAN", "starting_structure": "a calculated one from the Alexandria database"}, "ground_state": {"method": "r²SCAN", "program": "dft", "energy_above_hull_meV_per_atom": 50, "magnetic_order": "none"}, "notes_on_the_results": {"notes": ["The polarisation is given as this route's and not as the crystal's, since a path with a barrier of over 300 meV per atom doesn't show that a field could reverse the crystal.", "The path has a gap at every point that was calculated.", "Another reference, in space group P-6m2, lies 361 meV per atom above the crystal. Its unrelaxed path's barrier is 361 meV per atom. By that route the polarisation would be 26.1 μC/cm² along −c, since other atoms end in other places, and so more or less charge is carried across the crystal.", "The search went on to far references, which take a large shear, or a shift of over 1.2 Å for some atom or 0.56 Å as a root mean square. Their paths' values are printed only for comparison, since a real crystal may well not switch by so long a route.", "A far one, in space group P312, lies 94.1 meV per atom above the crystal, which is lower than any near one, and so sets the depth of the polar well. Its unrelaxed path's barrier is 94.1 meV per atom, and it carries 26.1 μC/cm²."]}, "run_times": {"this_property": ["r²SCAN relaxation, 7 runs (9 atoms): from 8 s (96 k-points, 2 steps) to 14 s (80 k-points, 8 steps) on 4 vCPUs (AMD EPYC), summing to 73 s.", "r²SCAN relaxation (9 atoms, 324 k-points, 2 steps): 8 s on 16 vCPUs (AMD EPYC).", "r²SCAN single point (9 atoms, 441 k-points): 9 s on 4 vCPUs (AMD EPYC).", "r²SCAN single point with band energies, 7 runs (9 atoms): from 7 s (80 k-points, bands at 16 k-points) to 14 s (80 k-points, bands at 68 k-points) on 4 vCPUs (AMD EPYC), summing to 76 s.", "r²SCAN single point with Berry-phase polarisation, 22 runs (9 atoms, 150 k-points): 6 to 11 s each on 4 vCPUs (AMD EPYC), summing to 3.0 min.", "The learned potential PET-OMat, screening of polarisation-switching paths (9 atoms, 4 paths): 15 s on 4 vCPUs (Intel Xeon).", "Together these used 26 vCPU-minutes."]}}